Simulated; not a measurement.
{"material": "amorphous SiO₂/largely crystalline HfO₂ with an oxide layer of 50% Pr and 50% W", "family": "dipole layers between amorphous silica and largely crystalline hafnia", "design": {"dopant": "Pr", "codopant": "W", "share": 50}, "added_cations_1e14_per_cm2": {"Pr": 3.63, "W": 3.63}, "method": "Learned potentials made this structure. NEP89 quenched the two films, and PET-MAD relaxed them, and then, with every mass set to 25 u, melted the middle of the stack at 5000 K, held it at 3200 K for 4.5 ps, cooled it to 1400 K in 9 ps and then to 100 K, and relaxed it. r²SCAN in our DFT code at 500 eV (PAW, Γ point, dipole correction) then relaxed it for up to 12 steps, towards 0.12 eV/Å. Atoms tagged 0 stayed where the potentials put them, and those tagged 2 moved as one body. The undoped stacks' and crystalline oxides' values were calculated beforehand in our DFT code, with the same PAW files. A threshold shift is the vacuum step of a blank, which is the same stack with a layer of HfO₂, less this stack's. The learned potential is poor for open 4f shells, so it melted La in place of Pr, and only the DFT relaxation tells the two apart. There Pr is trivalent, with its 4f electrons held in the core, so their levels are left out of the gap.", "check_against_measurements": "This method missed its check: for six elements, differences between mean shifts were 0.32 V off, where 0.25 was allowed and predicting no change gives 0.44. That supports a large change's direction, and not its size. The other quantities are unchecked. No measured shift was compared for Pr. No measured shift was compared for W.", "limits": "There is no silicon channel, gate metal or fixed charge, and the layer was put at the interface by hand. The potentials have no explicit long-range electrostatics. PET-MAD's energies favour large dipoles more than r²SCAN's do, so it probably exaggerates differences between layers. The slab's free faces can set its gap. The melt's height is fixed by an assumed volume for each oxide, which the added thickness mostly repeats.", "note": "This is one small glass. Its step scatters from glass to glass by 0.6 to 1.2 V, depending on the layer, so only the mean of many is a prediction. A state's shares are as our DFT code divides it among the atoms, and another division would give other shares.", "caution": "Some of these results are doubtful; see the notes after them.", "zero_of_the_shifts": "The blank only adds HfO₂ to HfO₂, which should shift nothing, yet its vacuum step lies 0.26 ± 0.05 V from that of the stack with no layer, for an unknown cause. So the zero of these shifts is unsure by about that much, and those from the blank were mostly more negative than the measured ones.", "threshold_shift_of_all_cells_V": {"mean": -0.408, "standard_error": 0.081, "cells": 127, "mean_from_the_stack_with_no_layer": -0.145}, "r2SCAN": {"vacuum_step_hafnia_less_silica_eV": -0.265, "slab_gap_eV": 3.025, "highest_filled_state_shares": {"O": 0.95, "Si": 0.0, "Hf": 0.05, "W": 0.01, "Pr": 0.0}, "lowest_empty_state_shares": {"O": 0.38, "Si": 0.0, "Hf": 0.04, "W": 0.54, "Pr": 0.04}, "threshold_shift_V": -1.319, "largest_force_left_eV_per_angstrom": 0.1, "dopants": {"Pr": {"effective_coordination_number": 6.27, "oxygen_bond_angstrom": 2.471, "share_of_its_oxygens_on_Si": 0.24, "share_of_its_oxygens_on_Hf": 0.43}, "W": {"effective_coordination_number": 4.46, "oxygen_bond_angstrom": 1.834, "share_of_its_oxygens_on_Si": 0.05, "share_of_its_oxygens_on_Hf": 0.53}}, "Si_O_Si_bridges": 46, "oxygens_on_one_Si": 4, "O_O_bonds": 0}, "structure_from_the_learned_potentials": {"cell_angstrom": [10.5, 10.5, 30.0], "elements": "O O Si O O O O Si O O O Si O O O Si O Si Si O O O O O O O Si O Si Si O O O Si O O Si O Si O Si O O O O Si O O Si O Si O O O O Si O O Si O O Si Si O O Si Si O Si Si O O O Hf O Hf O Hf Hf Hf Hf Hf O O O O O Hf O O O O O O O Hf O Hf O Hf O Hf O O Hf O Hf O Hf O O O Hf O O O O Hf O O O O O Hf O Hf Hf O O O Hf O Hf O O O O Hf O Hf O O O O O O W Pr O O O O O O W W Pr W O O O O O O Pr Pr O O O O", "tags": "01110110011110011111010011011001010100000110011000001100011110110000110111122212122222121112121122212221112212111122212212121121121111112222212111111111111111111111111111", "positions_angstrom": [[8.967, 6.445, 8.383], [9.13, 4.967, 10.526], [10.471, 2.799, 13.097], [4.946, 6.428, 10.185], [9.405, 0.626, 8.269], [1.116, 0.709, 16.495], [9.237, 2.202, 12.081], [9.169, 3.607, 6.514], [5.308, 5.463, 5.556], [5.517, 0.571, 18.288], [6.968, 8.591, 12.854], [8.98, 5.071, 12.15], [2.35, 6.957, 10.628], [7.286, 8.563, 8.147], [1.901, 3.538, 7.796], [0.324, 9.985, 12.2], [7.817, 7.659, 10.554], [2.031, 4.363, 9.135], [9.576, 10.374, 9.676], [2.964, 9.484, 9.991], [4.008, 9.13, 7.636], [3.63, 4.64, 9.23], [6.119, 5.39, 7.988], [0.86, 5.498, 9.057], [5.195, 10.428, 11.649], [8.265, 0.264, 10.55], [3.455, 10.267, 8.632], [6.512, 2.041, 10.91], [2.746, 8.45, 11.216], [6.698, 5.622, 6.436], [3.082, 10.198, 5.474], [0.316, 0.167, 10.7], [2.336, 0.606, 7.808], [8.275, 7.999, 12.071], [7.866, 4.524, 6.089], [9.233, 9.964, 18.051], [9.377, 0.523, 6.642], [7.292, 7.122, 6.081], [1.704, 3.716, 6.194], [3.676, 7.601, 5.34], [1.979, 0.696, 6.213], [1.747, 9.153, 12.291], [1.998, 6.018, 16.003], [3.804, 6.419, 7.52], [4.608, 0.813, 9.154], [2.711, 3.321, 11.71], [7.312, 0.657, 13.015], [8.884, 2.026, 6.19], [8.414, 7.812, 9.058], [9.402, 3.874, 8.1], [4.685, 5.792, 8.711], [0.396, 0.261, 6.065], [1.717, 3.475, 10.439], [4.18, 1.45, 16.045], [2.661, 4.949, 5.631], [9.754, 5.168, 9.004], [0.123, 4.007, 5.832], [10.316, 4.434, 12.801], [6.103, 10.015, 12.962], [3.397, 4.83, 11.989], [7.714, 4.325, 12.898], [7.172, 8.71, 6.513], [7.862, 1.398, 11.65], [3.864, 2.222, 11.359], [8.358, 9.813, 6.144], [4.127, 9.036, 6.019], [3.829, 6.07, 5.938], [2.122, 2.226, 5.637], [3.722, 6.288, 11.302], [5.048, 1.282, 10.717], [5.762, 9.239, 5.847], [9.682, 8.807, 9.262], [1.667, 2.7, 12.846], [2.673, 1.234, 20.783], [3.408, 6.975, 20.684], [3.872, 9.372, 23.125], [0.37, 5.491, 24.605], [2.119, 1.536, 24.228], [3.382, 4.599, 17.191], [7.367, 4.128, 23.135], [5.56, 6.917, 20.652], [2.12, 6.788, 24.233], [9.11, 5.538, 22.653], [7.372, 7.936, 24.66], [9.108, 0.287, 22.642], [0.37, 7.934, 24.655], [3.888, 4.245, 21.066], [0.369, 4.125, 23.13], [4.609, 1.636, 20.551], [6.872, 3.122, 18.375], [10.136, 1.466, 19.864], [5.622, 8.258, 22.844], [5.58, 8.517, 19.529], [2.118, 5.537, 22.649], [10.166, 7.112, 16.964], [6.659, 5.071, 17.557], [7.367, 2.683, 24.657], [7.369, 9.374, 23.125], [9.116, 3.012, 22.841], [9.288, 6.084, 20.518], [9.119, 8.258, 22.841], [0.368, 9.373, 23.126], [7.364, 0.241, 24.599], [0.165, 4.418, 20.975], [9.144, 10.174, 20.216], [0.43, 9.444, 21.015], [9.115, 1.537, 24.227], [5.618, 3.011, 22.843], [2.085, 8.457, 20.217], [5.621, 5.54, 22.651], [2.058, 0.239, 19.239], [7.574, 1.112, 19.915], [2.066, 5.154, 20.501], [7.424, 9.469, 21.083], [3.871, 0.238, 24.598], [2.121, 3.008, 22.838], [0.37, 2.681, 24.65], [8.636, 2.844, 19.521], [5.617, 0.288, 22.639], [3.87, 7.932, 24.655], [8.788, 4.954, 18.854], [2.12, 8.258, 22.841], [9.692, 2.577, 17.614], [5.621, 6.787, 24.238], [5.693, 5.371, 19.376], [1.06, 1.823, 18.22], [5.617, 1.534, 24.228], [5.692, 5.914, 14.135], [7.472, 6.665, 20.99], [0.361, 0.24, 24.598], [5.777, 10.36, 20.274], [3.428, 8.517, 15.961], [5.495, 3.44, 20.144], [0.782, 6.841, 20.431], [4.941, 6.029, 16.86], [7.324, 7.077, 17.512], [7.366, 5.491, 24.615], [9.118, 6.788, 24.237], [3.866, 2.68, 24.657], [3.87, 4.124, 23.132], [2.116, 0.285, 22.645], [1.835, 8.235, 18.188], [3.869, 5.49, 24.607], [3.704, 9.705, 21.017], [1.755, 3.38, 16.951], [2.0, 2.836, 19.783], [1.864, 7.776, 16.45], [10.218, 4.479, 16.328], [0.899, 8.768, 15.359], [4.441, 3.197, 18.229], [8.788, 6.595, 12.683], [0.357, 0.469, 13.475], [10.074, 2.697, 14.667], [3.946, 7.717, 12.154], [6.473, 4.35, 14.343], [8.826, 8.143, 17.559], [9.331, 0.64, 15.734], [5.576, 1.883, 17.057], [5.438, 3.148, 13.678], [7.037, 1.424, 16.15], [9.087, 7.985, 19.415], [7.359, 3.7, 20.958], [8.128, 8.947, 16.004], [5.667, 3.766, 16.119], [2.551, 0.219, 14.818], [5.8, 7.902, 15.592], [7.856, 4.83, 15.771], [2.504, 5.454, 18.615], [9.542, 8.991, 12.272], [5.182, 9.824, 14.253]]}, "structure_after_r2SCAN": {"cell_angstrom": [10.5, 10.5, 30.0], "elements": "O O Si O O O O Si O O O Si O O O Si O Si Si O O O O O O O Si O Si Si O O O Si O O Si O Si O Si O O O O Si O O Si O Si O O O O Si O O Si O O Si Si O O Si Si O Si Si O O O Hf O Hf O Hf Hf Hf Hf Hf O O O O O Hf O O O O O O O Hf O Hf O Hf O Hf O O Hf O Hf O Hf O O O Hf O O O O Hf O O O O O Hf O Hf Hf O O O Hf O Hf O O O O Hf O Hf O O O O O O W Pr O O O O O O W W Pr W O O O O O O Pr Pr O O O O", "tags": "01110110011110011111010011011001010100000110011000001100011110110000110111122212122222121112121122212221112212111122212212121121121111112222212111111111111111111111111111", "positions_angstrom": [[8.967, 6.445, 8.383], [9.14, 4.981, 10.487], [10.477, 2.733, 12.943], [4.942, 6.43, 10.181], [9.405, 0.626, 8.269], [1.001, 0.604, 16.114], [9.285, 2.212, 11.837], [9.169, 3.607, 6.514], [5.308, 5.463, 5.556], [5.41, 0.464, 17.743], [6.983, 8.613, 12.795], [9.005, 5.05, 12.095], [2.363, 6.959, 10.64], [7.286, 8.563, 8.147], [1.901, 3.538, 7.796], [0.321, 9.975, 12.094], [7.825, 7.645, 10.542], [2.031, 4.37, 9.13], [9.578, 10.336, 9.636], [2.974, 9.474, 9.976], [4.008, 9.13, 7.636], [3.632, 4.638, 9.212], [6.119, 5.39, 7.988], [0.86, 5.498, 9.057], [5.255, 10.452, 11.573], [8.261, 0.191, 10.504], [3.455, 10.267, 8.632], [6.551, 2.05, 10.782], [2.768, 8.452, 11.205], [6.698, 5.622, 6.436], [3.082, 10.198, 5.474], [0.35, 0.129, 10.596], [2.336, 0.606, 7.808], [8.292, 7.97, 12.058], [7.866, 4.524, 6.089], [9.11, 9.875, 17.57], [9.377, 0.523, 6.642], [7.292, 7.122, 6.081], [1.704, 3.716, 6.194], [3.676, 7.601, 5.34], [1.979, 0.696, 6.213], [1.779, 9.21, 12.256], [1.872, 5.909, 15.463], [3.804, 6.419, 7.52], [4.608, 0.813, 9.154], [2.732, 3.315, 11.676], [7.386, 0.684, 12.919], [8.884, 2.026, 6.19], [8.414, 7.812, 9.058], [9.402, 3.874, 8.1], [4.685, 5.792, 8.711], [0.396, 0.261, 6.065], [1.72, 3.473, 10.42], [4.04, 1.532, 15.584], [2.661, 4.949, 5.631], [9.754, 5.168, 9.004], [0.123, 4.007, 5.832], [10.347, 4.404, 12.717], [6.152, 10.065, 12.89], [3.397, 4.828, 11.968], [7.703, 4.244, 12.631], [7.172, 8.71, 6.513], [7.891, 1.412, 11.524], [3.867, 2.223, 11.272], [8.358, 9.813, 6.144], [4.127, 9.036, 6.019], [3.829, 6.07, 5.938], [2.122, 2.226, 5.637], [3.741, 6.292, 11.322], [5.078, 1.307, 10.669], [5.762, 9.239, 5.847], [9.7, 8.78, 9.211], [1.695, 2.673, 12.792], [2.565, 1.131, 20.275], [3.286, 6.851, 20.158], [3.739, 9.239, 22.574], [0.238, 5.358, 24.054], [1.986, 1.402, 23.678], [3.254, 4.505, 16.663], [7.235, 3.995, 22.584], [5.432, 6.836, 20.152], [1.988, 6.655, 23.682], [8.978, 5.405, 22.102], [7.24, 7.803, 24.109], [8.975, 0.154, 22.091], [0.237, 7.8, 24.105], [3.753, 4.131, 20.537], [0.237, 3.992, 22.58], [4.497, 1.522, 20.011], [6.735, 3.037, 17.901], [10.029, 1.355, 19.42], [5.49, 8.124, 22.293], [5.433, 8.415, 18.989], [1.986, 5.404, 22.099], [10.051, 7.003, 16.441], [6.538, 5.022, 17.13], [7.235, 2.55, 24.107], [7.237, 9.241, 22.574], [8.984, 2.878, 22.29], [9.154, 5.977, 19.986], [8.986, 8.125, 22.29], [0.236, 9.24, 22.576], [7.232, 0.108, 24.048], [-0.014, 4.27, 20.395], [9.026, 10.074, 19.722], [0.304, 9.318, 20.477], [8.983, 1.404, 23.676], [5.485, 2.878, 22.293], [1.96, 8.311, 19.699], [5.488, 5.407, 22.101], [1.957, 0.168, 18.734], [7.458, 1.029, 19.411], [1.932, 5.002, 19.951], [7.287, 9.362, 20.535], [3.739, 0.105, 24.047], [1.989, 2.875, 22.288], [0.237, 2.548, 24.1], [8.533, 2.724, 19.062], [5.484, 0.155, 22.089], [3.738, 7.799, 24.105], [8.656, 4.876, 18.285], [1.987, 8.125, 22.29], [9.556, 2.463, 17.198], [5.489, 6.654, 23.687], [5.573, 5.276, 18.913], [0.945, 1.752, 17.758], [5.485, 1.401, 23.677], [5.601, 5.863, 13.674], [7.353, 6.596, 20.462], [0.229, 0.107, 24.047], [5.64, 10.248, 19.73], [3.305, 8.411, 15.479], [5.374, 3.341, 19.656], [0.654, 6.707, 19.912], [4.8, 5.984, 16.432], [7.2, 7.015, 17.013], [7.234, 5.358, 24.064], [8.986, 6.655, 23.686], [3.734, 2.547, 24.107], [3.737, 3.991, 22.581], [1.984, 0.152, 22.094], [1.693, 8.127, 17.68], [3.737, 5.357, 24.056], [3.586, 9.59, 20.482], [1.62, 3.3, 16.507], [1.902, 2.761, 19.308], [1.726, 7.663, 15.945], [10.084, 4.459, 16.015], [0.769, 8.695, 14.887], [4.315, 3.132, 17.765], [8.785, 6.561, 12.673], [0.298, 0.563, 13.269], [9.923, 2.665, 14.448], [3.957, 7.735, 12.158], [6.368, 4.296, 13.984], [8.719, 8.056, 17.049], [9.194, 0.612, 15.393], [5.468, 1.855, 16.611], [5.437, 3.039, 13.263], [6.939, 1.482, 15.685], [8.981, 7.872, 18.888], [7.252, 3.643, 20.444], [8.035, 8.89, 15.524], [5.509, 3.773, 15.685], [2.509, 0.126, 14.526], [5.671, 7.797, 15.182], [7.742, 4.742, 15.358], [2.381, 5.374, 18.083], [9.584, 8.94, 12.195], [5.179, 9.887, 14.127]]}, "notes_on_the_results": {"known_limit": "Where our DFT code holds a lanthanide's 4f shell in the core, it uses pslibrary's PAW files with an added f projector. That projector was set by agreement with VASP, so a repeat in VASP isn't wholly independent. "}, "run_times": ["melt and quench of 2 cells with the learned potential PET-MAD, 64 runs (170 atoms): 2,576 to 5,684 s each on 4 vCPUs (AMD EPYC, Intel Xeon).", "r²SCAN relaxation in our DFT code, 128 runs (170 atoms): 158 to 1,750 s each on 16 vCPUs (AMD EPYC, Intel Xeon).", "HSE06 single point in our DFT code, 4 runs (170 atoms): 580 to 999 s each on 16 vCPUs (AMD EPYC, Intel Xeon)."]}